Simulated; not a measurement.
{"formula": "SrFe12O19", "space_group": "P6_3/mmc", "property": "relaxed structure and ground state", "method": {"name": "HSEsol", "program": "dft", "in_general": "The crystal is relaxed with density functional theory in a plane-wave PAW code, using HSEsol, a hybrid of PBEsol with a quarter of exact exchange at short range, with spin. DFT starts from a learned potential's guess (PET-MAD or PET-OMat) where that lies near the starting structure, and from the starting structure too where the guess goes far. A few collinear magnetic orders are tried wherever a moment survives, and the relaxation keeps the starting symmetry unless such an order lowers it. All this is at 0 K, for perfectly ordered crystals, without zero-point energy, spin–orbit coupling, a Hubbard U or long-range dispersion forces. Here r²SCAN relaxes each crystal first and searches its magnetic orders. HSEsol then relaxes it again on a coarser k-mesh, and its energy is corrected to the usual mesh by the change that r²SCAN shows between the two. In HSE06, where we tested it, that leaves an error of about 2 meV per atom in an insulator, and up to 20 in a metal. Where both functionals give a crystal no moments and a gap of over 0.15 eV, and r²SCAN shows that the coarser mesh displaces its structure, that is corrected in the same way.", "caveats": ["HSEsol keeps HSE06's screening length, which HSE06's authors chose partly by its agreement with 13 solids' measured band gaps, and this crystal may have been among them."]}, "structure": {"cell": {"a": 5.832, "c": 22.793}, "sites": [["Sr", "2c", "1/3", "2/3", 0.25], ["Fe", "2a", 0, 0, 0], ["Fe", "2b", 0, 0, 0.25], ["Fe", "4f", "1/3", "2/3", 0.5271], ["Fe", "4f", "1/3", "2/3", 0.6909], ["Fe", "12k", 0.1689, 0.3378, 0.1093], ["O", "4e", 0, 0, 0.1519], ["O", "4f", "1/3", "2/3", 0.0552], ["O", "6h", 0.8183, 0.6366, 0.25], ["O", "12k", 0.1571, 0.3142, 0.5524], ["O", "12k", 0.496, 0.992, 0.1512]], "relaxed_in": "HSEsol", "starting_structure": "a measured one from the Crystallography Open Database", "before_relaxation": {"space_group": "P6_3/mmc", "cell": {"a": 5.886, "c": 23.054}, "sites": [["Sr", "2c", "1/3", "2/3", 0.25], ["Fe", "2a", 0, 0, 0], ["Fe", "2b", 0, 0, 0.25], ["Fe", "4f", "1/3", "2/3", 0.5258], ["Fe", "4f", "1/3", "2/3", 0.6902], ["Fe", "12k", 0.1674, 0.3348, 0.1091], ["O", "4e", 0, 0, 0.1527], ["O", "4f", "1/3", "2/3", 0.0602], ["O", "6h", 0.8185, 0.637, 0.25], ["O", "12k", 0.1596, 0.3192, 0.5553], ["O", "12k", 0.4871, 0.9742, 0.1533]]}}, "values": {"volume_Å3_per_atom": 10.49, "density_g_per_cm3": 5.25, "formation_energy_eV_per_atom": -1.882, "band_gap_eV": 2.54, "least_direct_gap_eV": 2.94, "magnetic_order": "ferrimagnetic", "net_spin_moment_μB_per_formula_unit": 20.0, "largest_atomic_spin_moment_μB": 3.97}, "measured": ["Measured at 293 K: a = 5.886 Å and c = 23.054 Å (Lepoittevin, Journal of Solid State Chemistry, 2016; COD 1561394). The relaxed volume is 2.9% smaller. In the measured cell, the relaxed fractional coordinates put every atom within 0.12 Å of its measured place."], "notes_on_the_results": {"notes": ["Relaxed SrFe₁₂O₁₉: space group P6_3/mmc, 64 atoms in the primitive cell, 10.49 Å³ per atom, 5.25 g/cm³", "Neighbours: Sr has 12 O (6 at 2.79 and 6 at 2.92 Å) [SrO₁₂ anticuboctahedron]. Fe1, Fe4 and Fe5 have 6 O at 1.91 to 2.10 Å [FeO₆ octahedron, angles 81 to 100°]. Fe2 has 5 O (3 at 1.84 and 2 at 2.24 Å) [FeO₅ trigonal bipyramid]. Fe3 has 4 O (3 at 1.87 and 1 at 1.88 Å) [FeO₄ tetrahedron]. O1 has 4 Fe (3 at 1.96 and 1 at 2.24 Å). O2 and O4 have 4 Fe at 1.87 to 2.10 Å. O3 has 3 Fe (1 at 1.84 and 2 at 2.04 Å) and 2 Sr at 2.92 Å. O5 has 3 Fe (2 at 1.91 and 1 at 1.95 Å) and 1 Sr at 2.79 Å. The shortest Fe–Fe distance is 2.69 Å and Sr–Fe 3.37 Å.", "Formation energy: −1.882 eV per atom, from fcc Sr (space group Fm-3m, ferromagnetic in the lowest state that our search found in HSEsol, unlike the real metal), ferromagnetic bcc Fe (space group Im-3m) and O₂ molecules.", "Magnetism: undecided, since a doubled cell would be over our limit of 80 atoms, and so no order that alternates from cell to cell was tried. The results here are for the lowest order that was found without doubling the cell, which is ferrimagnetic, with a net moment of 20.00 μB per formula unit (μ₀M = 0.694 T). That doubt is from r²SCAN's search. Spins are parallel out to 3.02 Å, and opposed in all of the Fe1–Fe3 pairs at 3.42 Å and in all of the Fe4–Fe5 pairs at 3.46 Å. The moments within atomic spheres, whose radii are about 0.4 of each atom's shortest bond and so grow with it, are Fe1 3.97, Fe2 3.72, Fe3 −3.75, Fe4 −3.91, Fe5 3.90, O1 0.39, O2 0.09, O4 0.09, O5 0.19 μB. r²SCAN searched the magnetic orders from 85 collinear starts, and its best with opposed spins was then relaxed in HSEsol, as were parallel spins. In HSEsol it lies 246 meV per Fe below them. In r²SCAN itself, the best order with opposed spins lies 352 meV per Fe below parallel spins.", "r²SCAN had relaxed the crystal to 10.67 Å³ per atom.", "Band gap (HSEsol): 2.54 eV, from the top of the valence bands at Γ in the majority spin to the bottom of the conduction bands at Γ in the other. The least direct gap within one spin is 2.94 eV, at Γ. On this structure r²SCAN's gap is 0.86 eV, and its least direct gap within one spin is 1.28 eV."]}, "run_times": {"this_calculation": ["The learned potential PET-OMat, first guess at the structure, which DFT may not use (64 atoms): 16 s on 4 vCPUs (Intel Xeon).", "r²SCAN single point, 91 runs (64 atoms): from 13 s (50 k-points, light settings) to 4.8 min (50 k-points, spin-polarised, light settings) on 16 vCPUs, summing to 93 min.", "r²SCAN single point, 2 runs (64 atoms, 9 k-points, spin-polarised): 29 to 32 s each on 4 vCPUs (AMD EPYC).", "r²SCAN relaxation, 3 runs (64 atoms, 50 k-points, spin-polarised): from 88 s (5 steps) to 1.8 min (8 steps) on 16 vCPUs, summing to 5.0 min.", "HSEsol single point, 4 runs (64 atoms, 9 k-points, spin-polarised): 4.9 to 12 min each on 32 vCPUs (AMD EPYC), summing to 31 min.", "PBEsol+U single point, 2 runs (64 atoms, 9 k-points, spin-polarised): 25 to 27 s each on 4 vCPUs (AMD EPYC).", "HSEsol relaxation, 2 runs (64 atoms, 9 k-points, spin-polarised, 5 steps): 15 to 16 min each on 32 vCPUs (AMD EPYC).", "r²SCAN single point with band energies, 3 runs (64 atoms, 98 k-points, spin-polarised): from 67 s (bands at 3 k-points) to 2.4 min (bands at 45 k-points) on 16 vCPUs (Intel Xeon), summing to 5.2 min.", "HSEsol single point with band energies (64 atoms, 9 k-points, bands at 2 k-points, spin-polarised): 5.7 min on 32 vCPUs (AMD EPYC).", "Together these used 64 vCPU-hours."]}}